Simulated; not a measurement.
{"formula": "ZnGa3Al3", "space_group": "P6_3/m", "property": "electric field gradients and quadrupole couplings", "method": {"name": "r²SCAN", "program": "dft", "known_error": "In our tests on 74 crystals, 83 quadrupole couplings of various elements lay typically 10% from the measured ones, and within 25% four times in five, though small ones can be far off."}, "notes": ["The gradients are for atoms at rest. Vzz is the tensor's principal value of largest size. A coupling is the size of eQVzz/h, for the isotope's tabulated quadrupole moment Q (Stone, IAEA, INDC(NDS)-0833, 2021)."], "caution": "Some of these results are doubtful; see the notes after them.", "values": {"sites": {"Zn": {"Vzz_1e21_V_per_m2": 0.14, "asymmetry": 0.0, "isotope": "67Zn", "quadrupole_coupling_size_MHz": 0.409, "highest_NQR_line_MHz": 0.123}, "Ga": {"Vzz_1e21_V_per_m2": -2.26, "asymmetry": 0.53, "isotope": "69Ga", "quadrupole_coupling_size_MHz": 9.35, "highest_NQR_line_MHz": 4.89}, "Al": {"Vzz_1e21_V_per_m2": -0.43, "asymmetry": 0.49, "Vzz_axis": "at right angles to c (along its bonds to Al and Zn)", "isotope": "27Al", "quadrupole_coupling_size_MHz": 1.52, "highest_NQR_line_MHz": 0.436}}}, "structure": {"cell": {"a": 7.456, "c": 4.816}, "sites": [["Zn", "2c", "1/3", "2/3", 0.25], ["Ga", "6h", 0.0485, 0.2454, 0.25], ["Al", "6h", 0.4775, 0.3827, 0.25]], "relaxed_in": "r²SCAN", "starting_structure": "a calculated one from the Alexandria database"}, "ground_state": {"method": "r²SCAN", "program": "dft", "energy_above_hull_meV_per_atom": 137, "magnetic_order": "none"}, "notes_on_the_results": {"notes": ["At Al, a coarser mesh of k-points changes the gradient by 15%.", "By Löwdin's projections, Al's p orbital along the axis of Vzz holds 0.75 electrons, and the two across it 0.68 each on average. These counts move charge from anions to cations, so they compare only between sites with like neighbours, and to about 0.03 electron. In our tests an imbalance of under 0.2 electron followed the gradient poorly.", "At Zn and Ga, a coarser mesh of k-points may change the gradient by up to a quarter, or by 0.04 × 10²¹ V/m² where it is small."]}, "run_times": {"this_property": ["r²SCAN single point with electric field gradients, 2 runs (14 atoms): 7 s (490 k-points) and 9 s (975 k-points) on 16 vCPUs (AMD EPYC).", "r²SCAN single point (14 atoms, 539 k-points): 8 s on 16 vCPUs (AMD EPYC).", "Together these used 6.4 vCPU-minutes."]}}